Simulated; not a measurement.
{"formula": "V2RuC", "space_group": "R-3m", "property": "relaxed structure and formation energy", "method": {"name": "r²SCAN", "program": "dft", "known_error": "On alloys and other crystals with few anions or none in our tests, it missed measured formation enthalpies by 0.05 eV per atom and volumes by 1.5% on average. Its competing phases and elements may have used any of our builds. Put on one zero, their energies agreed within 0.13 meV per atom in nine of ten, but about one magnetic run in fifty ended in another state."}, "notes": ["A learned potential took the relaxation's first steps, and DFT finished it. No distortion of lower symmetry was looked for, except any that an order of spins or orbitals brings, so the crystal may be unstable against one.", "The hull is built from a list of measured and predicted phases of these elements, in the same method. Most of those were relaxed by a learned potential and then loosely by DFT, which in a few left the potential's cell as it was.", "In our tests the cohesive energies of 22 transition metals missed by 0.4 eV per atom on average, and a compound carries its elements' errors in proportion.", "The states at the Fermi level are averaged over about 0.1 eV.", "The formation energy is relative to bcc V, hcp Ru and graphite.", "Our list of phases has no other structure of this formula, so none was compared."], "structure": {"cell": {"a": 2.84, "c": 19.413}, "sites": [["V", "6c", 0, 0, 0.2259], ["Ru", "3a", 0, 0, 0], ["C", "3b", 0, 0, 0.5]], "relaxed_in": "r²SCAN", "before_relaxation": {"source": "a calculated one from the Alexandria database", "space_group": "R-3m", "cell": {"a": 2.857, "c": 19.617}, "sites": [["V", "6c", 0, 0, 0.2255], ["Ru", "3a", 0, 0, 0], ["C", "3b", 0, 0, 0.5]]}}, "values": {"formation_energy_eV_per_atom": -0.454, "energy_above_hull_meV_per_atom": 50, "cohesive_energy_eV_per_atom": 6.27, "band_gap_eV": 0.0, "states_at_fermi_level_per_eV_per_atom": 0.69, "unenhanced_sommerfeld_coefficient_mJ_per_K2_per_mol_of_atoms": 1.63, "density_g_per_cm3": 7.9, "volume_Å3_per_atom": 11.3, "magnetic_order": "none", "dimensions_of_bonding": 3, "is_polar": false, "nearest_neighbours_Å": {"V–C": 2.0, "V–Ru": 2.65}, "neighbours": {"V": "3 C at 2.00 Å, 3 Ru at 2.65 Å and 9 V (3 at 2.83 and 6 at 2.84 Å)", "Ru": "6 V at 2.65 Å and 6 Ru at 2.84 Å [cuboctahedron]", "C": "6 V at 2.00 Å [CV₆ octahedron]"}, "lowest_mixture_of_other_formulas": [{"formula": "V6C5", "space_group": "P3_112", "share_of_atoms": 0.55, "formation_energy_eV_per_atom": -0.662, "structure_is_from": "the Materials Project"}, {"formula": "V3Ru5", "space_group": "Pbam", "share_of_atoms": 0.325, "formation_energy_eV_per_atom": -0.29, "structure_is_by_analogy": true}, {"formula": "V5Ru3", "space_group": "Cmmm", "share_of_atoms": 0.125, "formation_energy_eV_per_atom": -0.367, "structure_is_from": "Alexandria"}], "energy_above_that_mixture_meV_per_atom": 50}, "notes_on_the_results": {"notes": ["Through its 3 C, V shares edges with 3 V, and corners with 9 V (V–C–V 90 to 180°). That count leaves out Ru.", "No lower state came from starting with parallel or opposed spins."]}, "run_times": {"relaxation_and_ground_state": ["The learned potential PET-OMat, first guess at the structure, which DFT may not use (4 atoms): 9 s on 4 vCPUs (AMD EPYC).", "r²SCAN single point, 10 runs: from 5 s (4 atoms, 256 k-points, spin-polarised) to 19 s (8 atoms, 392 k-points, spin-polarised, light settings) on 4 vCPUs (AMD EPYC), summing to 98 s.", "r²SCAN relaxation (4 atoms, 1,024 k-points, 6 steps): 10 s on 4 vCPUs (AMD EPYC).", "r²SCAN relaxation (4 atoms, 6,125 k-points, 6 steps): 17 s on 16 vCPUs (AMD EPYC).", "r²SCAN single point with band energies (4 atoms, 968 k-points, bands at 525 k-points): 12 s on 4 vCPUs (AMD EPYC).", "Together these used 13 vCPU-minutes."]}}